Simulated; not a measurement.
{"formula": "Y3Ir2Pd", "space_group": "P4/mmm", "property": "magnetic moments under pressure", "method": {"name": "r²SCAN, from cells of slightly less and more volume with the shape and atoms relaxed, at 0 K", "program": "dft", "known_error": "In our tests of r²SCAN on three strongly magnetic metals, the net moment's fall with pressure was within 12% of the measured one in two of them, but three times too small in YFe₂, and in 29 crystals whose d ln m/d ln V was 1 or more, another meta-GGA found no magnetic order in half, and typically differed by a factor of two in the rest."}, "notes": ["The values leave out spin–orbit coupling."], "caution": "Some of these results are doubtful; see the notes after them.", "values": {"log_moment_slope_with_log_volume": 2.79, "hydrostatic_bulk_modulus_GPa": 120}, "structure": {"cell": {"a": 3.403, "c": 10.59}, "sites": [["Y", "1a", 0, 0, 0], ["Y", "2g", 0, 0, 0.3257], ["Ir", "2h", 0.5, 0.5, 0.1665], ["Pd", "1d", 0.5, 0.5, 0.5]], "relaxed_in": "r²SCAN", "starting_structure": "a calculated one from the Alexandria database"}, "ground_state": {"method": "r²SCAN", "program": "dft", "energy_above_hull_meV_per_atom": 13, "magnetic_order": "antiferromagnetic", "kind_of_order_is_decided_in_this_method": false}, "notes_on_the_results": {"notes": ["With 2% less and more volume (steps of 0.02 in ln V), and the shape and atoms relaxed, in the same magnetic order, the pressure changes by +2.51 and −2.30 GPa, which is a bulk modulus of 120 GPa. Each 1% of volume changes a by 0.34% and c by 0.32%.", "The integral of the spin density's size, which is 0.11 μB per atom, changes by −5.73% when squeezed and by +5.42% when stretched, so d ln m/d ln V is 2.79.", "Its elastic constants didn't settle whether the structure is mechanically stable, and these results are for it with its symmetry kept.", "The remaining notes are on the crystal's structure and ground state.", "Another structure of this formula, one from Alexandria in space group Cmmm, lies 5 meV per atom below the crystal.", "The magnetic order is undecided, since the lowest states are too close to rank with confidence. DFT often gives a metal weak moments that the real one lacks, so this one's may not be real."]}, "run_times": {"this_property": ["r²SCAN relaxation in a fixed cell, 5 runs (12 atoms, 400 k-points, spin-polarised): from 27 s (2 steps) to 45 s (3 steps) on 16 vCPUs (AMD EPYC), summing to 2.8 min."]}}